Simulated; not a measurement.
{"formula": "C26H22Br2N2O4", "space_group": "P-1", "property": "orbital make-up of the electronic states", "method": {"name": "r²SCAN+rVV10, with Löwdin's projections of the states", "program": "our DFT code", "known_error": "In our tests on 61 crystals, our DFT code and VASP agreed within 0.05 eV on a centre and 1 point on a share nine times in ten, but another choice of orbitals often changes a share by 10 to 60% of itself, and typically moves a centre by 0.1 eV, or by 0.3 for an early metal's d and 0.7 for a metal's p."}, "notes": ["Our DFT code projects the states on free atoms' orbitals, made orthogonal by Löwdin's method, and our own script averages over energy, so counts and shares are approximate.", "A shell's centre is the mean energy of the middle 80% of its filled states, over all its element's atoms, and its marks are the means around their 10% and 90% points. Its count includes its share of the bonds, so a formally empty shell has one too.", "What a shell has below the lowest energy that is counted, as in the 2s bands of N, O and F, is left out, so its count can be short.", "Energies are from the valence-band top, and states are counted down to −12 eV. A shell may have gaps between its marks, so its centre is a mean and needn't be a level. Weight in a distant band can pull a mark far out, and the centre too.", "The shares of the highest filled and the lowest empty state are means over any states that are degenerate with them. Those within 0.3 eV can differ, since a flatter band nearby can outweigh that state.", "The rest of the states lies in shells that aren't named, such as most elements' outer s, or in no orbital, as between the atoms.", "These states are calculated without spin–orbit coupling, which would split Br 4p.", "The remaining notes are on the crystal's structure and ground state.", "In a crystal of molecules, the gap in r²SCAN+rVV10 was typically 35 to 45% narrower than by G₀W₀ in our tests."], "values": {"filled_shells": {"C 2p": {"electrons_per_atom": 2.8, "centre_eV": -4.6, "lower_mark_eV": -9.3, "upper_mark_eV": -0.9}, "H 1s": {"electrons_per_atom": 0.7, "centre_eV": -5.59, "lower_mark_eV": -9.9, "upper_mark_eV": -2.6}, "O 2p": {"electrons_per_atom": 4.7, "centre_eV": -3.36, "lower_mark_eV": -7.8, "upper_mark_eV": -0.5}, "N 2p": {"electrons_per_atom": 3.6, "centre_eV": -3.99, "lower_mark_eV": -9.7, "upper_mark_eV": -1.0}, "Br 4p": {"electrons_per_atom": 5.0, "centre_eV": -2.05, "lower_mark_eV": -5.3, "upper_mark_eV": -0.4}}, "shares_within_0.3_eV_of_the_valence_band_top_percent": {"C 2p": 59, "Br 4p": 34, "O 2p": 6, "the rest": 1}, "shares_within_0.3_eV_of_the_conduction_band_bottom_percent": {"C 2p": 75, "O 2p": 11, "N 2p": 5, "H 1s": 2, "Br 4p": 2, "the rest": 5}, "shares_of_the_highest_filled_state_percent": {"C 2p": 55, "Br 4p": 38, "O 2p": 6}, "shares_of_the_lowest_empty_state_percent": {"C 2p": 75, "O 2p": 12, "N 2p": 4, "H 1s": 2, "Br 4p": 1, "the rest": 6}}, "structure": {"cell": {"a": 6.992, "b": 7.424, "c": 11.077, "alpha": 95.22, "beta": 93.64, "gamma": 103.07}, "sites": [["C", "2i", 0.0036, 0.1484, 0.1379], ["C", "2i", 0.0509, 0.5822, 0.9687], ["C", "2i", 0.0758, 0.2891, 0.0655], ["C", "2i", 0.1178, 0.0271, 0.1682], ["C", "2i", 0.1814, 0.5356, 0.6405], ["C", "2i", 0.2638, 0.299, 0.0274], ["C", "2i", 0.2819, 0.4101, 0.6843], ["C", "2i", 0.2902, 0.6971, 0.6016], ["C", "2i", 0.369, 0.1722, 0.0624], ["C", "2i", 0.4018, 0.6839, 0.2626], ["C", "2i", 0.4084, 0.3925, 0.3541], ["C", "2i", 0.487, 0.4456, 0.6881], ["C", "2i", 0.4943, 0.735, 0.6029], ["H", "2i", 0.0224, 0.5067, 0.6391], ["H", "2i", 0.0674, 0.9161, 0.2243], ["H", "2i", 0.1093, 0.5341, 0.8855], ["H", "2i", 0.1416, 0.8669, 0.8293], ["H", "2i", 0.1773, 0.6644, 0.0288], ["H", "2i", 0.2, 0.2834, 0.7155], ["H", "2i", 0.2493, 0.366, 0.3519], ["H", "2i", 0.329, 0.4021, 0.9695], ["H", "2i", 0.4246, 0.1381, 0.4285], ["H", "2i", 0.4236, 0.9095, 0.1837], ["H", "2i", 0.5158, 0.1776, 0.034], ["O", "2i", 0.2223, 0.6574, 0.2618], ["O", "2i", 0.4872, 0.1732, 0.7821], ["N", "2i", 0.2984, 0.0382, 0.1313], ["Br", "2i", 0.1564, 0.874, 0.546]], "relaxed_in": "r²SCAN+rVV10", "starting_structure": "a measured one from the Crystallography Open Database"}, "ground_state": {"method": "r²SCAN+rVV10", "program": "our DFT code", "energy_above_hull_meV_per_atom": 229, "magnetic_order": "none"}, "run_times": {"this_property": ["Our DFT code, r²SCAN+rVV10 single point with density of states (56 atoms, 48 k-points, 320-point k-mesh for the density of states): 1.7 min on 16 vCPUs (AMD EPYC)."]}}